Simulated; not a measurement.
{"formula": "Mg2SnCl6", "space_group": "P-31m", "property": "Mössbauer parameters", "of": {"nucleus": "119Sn"}, "method": {"name": "r²SCAN+rVV10", "program": "dft", "known_error": "In our tests its isomer shifts missed 27 measured ones by 0.12 mm/s on average, and its splittings were typically a quarter off, and too large for tin(II)."}, "notes": ["The parameters are for atoms at rest. Velocities are for the γ ray of 23.87 keV. The splitting has the sign of eQVzz, for the excited level's tabulated quadrupole moment Q of −132 mb (Stone, IAEA, INDC(NDS)-0833, 2021).", "The isomer shift is against CaSnO₃ or SnO₂, from the density at the nucleus by a straight line that is fitted to the measured shifts of 27 sites. How well it ranks similar crystals hasn't been tested.", "Spin–orbit coupling is left out, which can move the gradients at and beside Sn. In our tests it moved some heavy elements' by next to nothing, and Bi's in Bi₂Se₃ by over half.", "The remaining notes are on the crystal's structure and ground state.", "The gap of a halide in r²SCAN+rVV10 is typically 25 to 35% too narrow, by our tests.", "With spin–orbit coupling a gap in r²SCAN+rVV10 is usually too narrow, so it needn't be nearer the real one than the gap without."], "values": {"sites": {"Sn": {"isomer_shift_mm_per_s": 4.42, "quadrupole_splitting_mm_per_s": 0.07, "Vzz_1e21_V_per_m2": -0.87, "asymmetry": 0, "Vzz_axis": "along c"}}}, "structure": {"cell": {"a": 6.443, "c": 6.072}, "sites": [["Mg", "2c", "1/3", "2/3", 0], ["Sn", "1b", 0, 0, 0.5], ["Cl", "6k", 0.3625, 0, 0.2319]], "relaxed_in": "r²SCAN+rVV10", "starting_structure": "a calculated one from the Alexandria database"}, "ground_state": {"method": "r²SCAN+rVV10", "program": "dft", "energy_above_hull_meV_per_atom": 28, "magnetic_order": "none"}, "notes_on_the_results": {"notes": ["By Löwdin's projections, Sn's valence shell holds 1.97 s and 1.23 p electrons, of which the p orbital along the axis of Vzz holds 0.42 electrons, and the two across it 0.40 each on average. These counts move charge from anions to cations, so they compare only between sites with like neighbours, and to about 0.03 electron. In our tests an imbalance of under 0.2 electron followed the gradient poorly. In a few test crystals an s electron was worth about +3.6 mm/s of shift, and a p electron −0.4."]}, "run_times": {"this_property": ["r²SCAN+rVV10 single point with electric field gradients (9 atoms, 6×6×6 k-mesh): 17 s on 4 vCPUs (Intel Xeon).", "r²SCAN+rVV10 single point (9 atoms, 6×6×6 k-mesh): 22 s on 4 vCPUs (Intel Xeon).", "Together these used 2.6 vCPU-minutes."]}}